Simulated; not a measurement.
{"formula": "Ba2Pd6PtSb", "space_group": "C2/m", "property": "optical response and colour of a metal", "method": {"name": "r²SCAN", "program": "dft", "known_error": "In our tests on 21 metals, its reflectance near 633 nm missed the measured one by 4 percentage points in the median, but by 19 to 28 in copper, TiN and AuAl₂, and in an earlier test by 38 in VN."}, "notes": ["The spectrum is that of independent particles, without local fields or spin–orbit coupling. The free electrons' damping isn't calculated, but taken as 0.1 eV. The transitions between bands are smeared by 0.1 eV, and their lifetimes, which would smooth peaks and dips, are left out.", "A reflectance is a flat surface's at normal incidence, and the colour is that of its mirror reflection in daylight. They and ε are means over polarisations. The film is free-standing and has that mean ε, and the sunlight is AM1.5G. The sphere is far smaller than the wavelength, and a value for a range is a mean over photon energy.", "The lowest plasmon is taken as the first energy at which ε₁ rises through zero with an ε₂ under 2, or under 5 if that zero is sharp."], "values": {"unscreened_plasma_energy_of_free_electrons_eV": 2.67, "least_unscreened_plasma_energy_over_polarisations_eV": 2.44, "polarisation_of_plasmon_and_onset": "in the direction in which the crystal conducts best", "lowest_plasmon_eV": null, "interband_onset_eV": null, "reflectance_percent": {"450 nm": 52, "550 nm": 52, "633 nm": 53, "650 nm": 53}, "permittivity_at_633_nm": {"ε1": -0.19, "ε2": 20}, "interband_ε2": {"0.5 eV": 51, "0.75 eV": 36, "1 eV": 24, "1.25 eV": 23, "1.5 eV": 21, "2 eV": 19, "3 eV": 11, "5 eV": 4.1}, "plasmonic_quality_−ε1/ε2_at_633_nm": 0.01, "colour_CIELAB": {"L*": 77, "a*": 0, "b*": 0, "C*": 0}, "sunlight_absorbed_by_an_opaque_piece_percent": 46, "daylight_through_a_10_nm_film_percent": 26, "width_of_hyperbolic_range_eV": 0.0, "absorption_of_a_small_sphere_in_water_um2_per_um3": {"400 to 700 nm": 17, "700 to 1350 nm": 6.1}, "mean_interband_ε2_from_800_to_2500_nm": 29}, "structure": {"cell": {"a": 12.628, "b": 5.521, "c": 8.952, "beta": 133}, "sites": [["Ba", "4i", 0.2708, 0, 0.8135], ["Pd", "4i", 0.2481, 0, 0.3986], ["Pd", "8j", 0.0152, 0.2441, 0.2726], ["Pt", "2a", 0, 0, 0], ["Sb", "2d", 0, 0.5, 0.5]], "relaxed_in": "r²SCAN", "starting_structure": "a calculated one from the Alexandria database"}, "ground_state": {"method": "r²SCAN", "program": "dft", "energy_above_hull_meV_per_atom": 51, "magnetic_order": "none"}, "notes_on_the_results": {"notes": ["The free electrons' plasma energy is 2.67 eV (2.8 at 5° from c, 2.7 along b and 2.4 nearly perpendicular to the bc plane). The plasmon is given for light polarised in the direction in which the crystal conducts best. That polarisation's ε₁ first rises through zero at 0.35 eV, but with an ε₂ of 50 that is too damped to count as a plasmon. That polarisation has no plasmon up to 24 eV.", "Up to 8 eV, the mean ε₂ of the transitions between bands has a local peak of 51 at 0.5 eV. For light polarised in the direction in which the crystal conducts best, the ε₂ of the transitions between bands is already over 1 at 0.3 eV, the lowest energy that is looked at, so no onset is given.", "At 633 nm, by axis, ε is −6.0 + 24i at 11° from c, 1.8 + 20i at 32° from a and 3.6 + 16i along b. Depending on the polarisation, the reflectance runs from 47 to 61%, a contrast of 14 points.", "The absorption of a small sphere of it in water has no strong, clear peak between 0.5 and 5 eV, but rises to 86 μm² per μm³ by 5 eV. The sphere's plasmon needs ε₁ near −3.5 and a small ε₂.", "From 5.01 eV to 7.87 eV, ε₁ is negative for one polarisation and positive for another, and that is the widest of several such stretches. But to count as hyperbolic it has to be larger in size than ε₂ in both, and no such range is 0.05 eV wide. Within that stretch it comes nearest at 6.80 eV, where ε is −0.68 + 3.4i at 4° from c and 0.72 + 3.6i nearly perpendicular to the bc plane."]}, "run_times": {"this_property": ["r²SCAN single point with independent-particle optics (10 atoms, 256 k-points, 128-point k-mesh for the optics, 192 bands, k·p interpolation between the k-points): 3.3 min on 4 vCPUs (AMD EPYC)."]}}